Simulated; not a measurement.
{"formula": "Sr2InTaO6", "space_group": "I4/m", "property": "Seebeck coefficient against doping and temperature", "of": {"carriers": "holes"}, "method": {"name": "Boltzmann equation at a constant relaxation time, on r²SCAN's bands with spin–orbit coupling", "program": "The DFT code and BoltzTraP2 26.3.1", "known_error": "In our only tests with gaps over 1 eV in r²SCAN, on three oxides and TiCoSb, whose gaps reach 2.2 eV, it fell short of all 14 measured coefficients, typically by a third."}, "notes": ["BoltzTraP2 interpolated the bands from 204 k-points that symmetry leaves distinct, and misses further points near the edges by about 2 meV.", "Each mass is that of one parabolic band with as many holes and the same conductivity or Seebeck coefficient.", "The values without an axis are for grains of all orientations side by side.", "While one sign of carrier conducts, the coefficient depends on how the relaxation time changes with energy, and not on its length. The second set of values has scattering in proportion to the density of states, which in doped crystals missed measurements by more, nearly always falling short, and sometimes had the wrong sign.", "Doping only moves the Fermi level in the static crystal's bands, which is crude at 10²¹ per cm³. Phonon drag and polarons are left out, and whether the crystal can be so doped or so heated isn't calculated.", "The remaining notes are on the crystal's structure and ground state.", "A real form can lie above another if it is made at high pressure or temperature. DFT can also misrank two forms, as r²SCAN puts rutile above anatase, and hcp Co above bcc.", "In a wide-gap oxide of Ti, V, Nb, Ta, Mo or W, the gap in r²SCAN is typically 0 to 15% below the measured edge of absorption, by our tests."], "caution": "Some of these results are doubtful; see the notes after them.", "structure": {"cell": {"a": 5.707, "c": 8.248}, "sites": [["Sr", "4d", 0, 0.5, 0.25], ["In", "2a", 0, 0, 0], ["Ta", "2b", 0, 0, 0.5], ["O", "4e", 0, 0, 0.2596], ["O", "8h", 0.2063, 0.3144, 0]], "relaxed_in": "r²SCAN", "starting_structure": "a calculated one from the Materials Project"}, "values": {"net_doping_per_cm3": [1e+18, 1e+19, 1e+20, 1e+21], "seebeck_coefficient_microvolt_per_K": {"300 K": [774, 576, 378, 186], "600 K": [852, 654, 456, 260], "900 K": [901, 702, 504, 308]}, "seebeck_coefficient_with_scattering_by_density_of_states_microvolt_per_K": {"300 K": [716, 518, 321, 130], "600 K": [807, 609, 411, 217], "900 K": [871, 673, 475, 280]}, "seebeck_coefficient_by_axis_microvolt_per_K": {"a": {"300 K": [778, 580, 382, 190], "600 K": [858, 660, 462, 266], "900 K": [906, 708, 510, 314]}, "c": {"300 K": [770, 572, 374, 183], "600 K": [846, 648, 450, 254], "900 K": [894, 696, 498, 301]}}, "conductivity_over_relaxation_time_1e18_per_ohm_m_s": {"300 K": [0.0099, 0.099, 0.98, 9.1], "600 K": [0.0063, 0.063, 0.63, 5.9], "900 K": [0.0048, 0.048, 0.48, 4.7]}, "conductivity_over_relaxation_time_by_axis_1e18_per_ohm_m_s": {"a": {"300 K": [0.0073, 0.073, 0.73, 6.8], "600 K": [0.0049, 0.049, 0.48, 4.6], "900 K": [0.0038, 0.038, 0.38, 3.7]}, "c": {"300 K": [0.015, 0.15, 1.5, 14], "600 K": [0.0092, 0.092, 0.91, 8.6], "900 K": [0.0068, 0.068, 0.68, 6.6]}}, "fermi_level_below_the_valence_band_top_eV": {"300 K": [-0.17, -0.11, -0.05, 0.01], "600 K": [-0.41, -0.29, -0.17, -0.05], "900 K": [-0.67, -0.49, -0.31, -0.12]}, "conductivity_mass_in_electron_masses": {"300 K": [2.9, 2.9, 2.9, 3.1], "600 K": [4.5, 4.5, 4.5, 4.7], "900 K": [5.8, 5.8, 5.9, 6.0]}, "seebeck_mass_in_electron_masses": {"300 K": [8.8, 8.8, 8.8, 8.5], "600 K": [8.1, 8.1, 8.1, 7.9], "900 K": [7.8, 7.8, 7.8, 7.8]}, "highest_power_factor_over_relaxation_time_1e10_W_per_m_K2_s": {"300 K": 32, "600 K": 40, "900 K": 44}, "doping_at_that_power_factor_per_cm3": {"300 K": 1e+21, "600 K": 1e+21, "900 K": 1e+21}, "seebeck_coefficient_at_that_power_factor_microvolt_per_K": {"300 K": 186, "600 K": 260, "900 K": 308}, "gap_of_these_bands_eV": 4.81}, "ground_state": {"method": "r²SCAN", "program": "dft", "energy_above_hull_meV_per_atom": 7, "magnetic_order": "none"}, "notes_on_the_results": {"notes": ["The bands have a gap of 4.81 eV, against a gap of 4.85 eV without spin–orbit coupling.", "Within 0.3 eV of their top, the valence bands have maxima at the zone-boundary point k = (0.5, 0.5, 0) (2 valleys), at the zone-boundary point k = (0.5, 0, 0.5) (4 valleys, 0.03 eV lower), at Γ (one valley, 0.03 eV lower), at a point near k = (0.32, 0.03, 0) (4 valleys, 0.12 eV lower) and further off at other points. Here k is in the reciprocal axes of the conventional cell. Valleys with a barrier of under 15 meV between them count as one.", "The highest power factor is sought among the dopings of 10¹⁷ to 10²¹ per cm³ that give the coefficient the carriers' own sign, and leave the Fermi level within 0.5 eV of the gap. At 300, 600 and 900 K it is still rising at one of those limits.", "The remaining notes are on the crystal's structure and ground state.", "The crystal lies 7 meV per atom above another structure of this formula, a measured one (COD 1544359) in space group P2_1/c."]}, "run_times": {"this_property": ["r²SCAN+SOC single point with band energies, 2 runs (10 atoms, 4×4×4 k-mesh): 7 s (bands at 48 k-points) and 19 s (bands at 179 k-points) on 16 vCPUs (AMD EPYC).", "r²SCAN+SOC single point with band energies (10 atoms, 4×4×4 k-mesh, bands at 5 k-points): 7 s on 4 vCPUs (AMD EPYC).", "BoltzTraP2, band interpolation and Boltzmann transport (10 atoms, 13 bands, 204 irreducible k-points): 8 s on 4 vCPUs (Intel Xeon).", "BoltzTraP2, band interpolation and search for valleys (10 atoms, 13 bands, 204 irreducible k-points): 4 s on 4 vCPUs (Intel Xeon).", "Together these used 8.2 vCPU-minutes."]}}